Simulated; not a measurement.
{"formula": "Ir2ZnGa2", "space_group": "P4/mbm", "property": "Mössbauer parameters", "of": {"nucleus": "193Ir"}, "method": {"name": "r²SCAN", "program": "dft", "known_error": "These runs use's own PAW data, which differ from the ground state's."}, "notes": ["Spin–orbit coupling is left out, which can move the gradients at and beside Ir. In our tests it moved some heavy elements' by next to nothing, and Bi's in Bi₂Se₃ by over half."], "values": {"sites": {"Ir": {"isomer_shift_mm_per_s": -0.47, "quadrupole_splitting_mm_per_s": -2.39, "Vzz_1e21_V_per_m2": -14.6, "asymmetry": 0.62, "Vzz_axis": "along c"}}}, "structure": {"cell": {"a": 7.093, "c": 2.955}, "sites": [["Ir", "4g", 0.1533, 0.6533, 0], ["Zn", "2a", 0, 0, 0], ["Ga", "4h", 0.3545, 0.8545, 0.5]], "relaxed_in": "r²SCAN", "starting_structure": "a calculated one from the Alexandria database"}, "ground_state": {"method": "r²SCAN", "program": "dft", "energy_above_hull_meV_per_atom": 66, "magnetic_order": "none"}, "notes_on_the_results": {"notes": ["The parameters are for atoms at rest. Velocities are for the γ ray of 73 keV. The splitting has the sign of eQVzz, for the ground level's tabulated quadrupole moment Q of +751 mb (Stone, IAEA, INDC(NDS)-0833, 2021).", "By Löwdin's projections in the DFT code, Ir's d orbitals hold 8.24 electrons, and dxy + dx²−y² − (dxz + dyz)/2 − dz² is +0.18, with z along the axis of Vzz. These counts move charge from anions to cations, so they compare only between sites with like neighbours, and to about 0.03 electron. A positive imbalance makes Vzz more positive, but uneven p orbitals, which aren't counted, often outweigh it.", "The isomer shift is against Ir metal, from the density at the nucleus by a straight line that is fitted to the measured shifts of 7 sites. So few sites make the known error itself unsure, and five of them are complex ions, which we calculated in salts of our own choice."]}, "run_times": {"this_property": ["r²SCAN single point with electric field gradients (10 atoms, 2,560 k-points): 2.0 min on 4 vCPUs (Intel Xeon).", "r²SCAN single point with electric field gradients on a coarser k-mesh as a check (10 atoms, 1,274 k-points): 20 s on 4 vCPUs (Intel Xeon).", "r²SCAN single point (10 atoms, 550 k-points): 31 s on 4 vCPUs (AMD EPYC).", "Together these used 12 vCPU-minutes."]}}